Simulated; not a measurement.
{"formula": "Y8CTe3Se3", "space_group": "R-3m", "property": "band gap", "method": {"name": "HSE06, without phonons or spin–orbit coupling", "program": "dft", "known_error": "In our tests HSE06 closed several narrow gaps, of up to 0.3 eV, and an optical one of 0.75 eV. A zero can also be false where the real crystal has a lower symmetry."}, "notes": ["The calculation keeps the crystal's symmetry, so it could miss a gap that needs orbitals or charges to order, or atoms to pair."], "values": {"band_gap_eV": 0.0, "band_gap_with_spin_orbit_eV": null}, "structure": {"cell": {"a": 8.173, "c": 20.948}, "sites": [["Y", "6c", 0, 0, 0.2616], ["Y", "18h", 0.1469, 0.8531, 0.0662], ["C", "3a", 0, 0, 0], ["Te", "9d", 0.5, 0, 0.5], ["Se", "9e", 0.5, 0, 0]], "relaxed_in": "r²SCAN+rVV10", "starting_structure": "a calculated one from the Alexandria database"}, "ground_state": {"method": "r²SCAN+rVV10", "program": "dft", "energy_above_hull_meV_per_atom": 78, "band_gap_eV": 0.0, "band_gap_with_spin_orbit_eV": 0.0, "magnetic_order": "none"}, "notes_on_the_results": {"notes": ["HSE06 with spin–orbit coupling wasn't run, since so plain a metal would have no gap with it either."]}, "run_times": {"this_property": ["HSE06 single point with band energies (15 atoms, 50 k-points, bands at 7 k-points): 2.1 min on 16 vCPUs (Intel Xeon)."]}}